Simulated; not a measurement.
{"formula": "NbP2S6", "space_group": "P1", "property": "relaxed structure and formation energy", "method": {"name": "r²SCAN+rVV10", "program": "dft", "known_error": "On layered crystals in our tests, it missed measured formation enthalpies by 0.08 eV per atom and volumes by 1.9% on average. Its competing phases and elements may have used any of our builds. Put on one zero, their energies agreed within 0.13 meV per atom in nine of ten, but about one magnetic run in fifty ended in another state."}, "notes": ["The hull is built from a list of measured and predicted phases of these elements, in the same method. Most of those were relaxed by a learned potential and then loosely by DFT, which in a few left the potential's cell as it was.", "In our tests the cohesive energies of 22 transition metals missed by 0.4 eV per atom on average, and a compound carries its elements' errors in proportion.", "A label such as P1 counts that element's sites, in the structure's order.", "The formation energy is relative to bcc Nb, black P (measured enthalpies usually start from red P or else from white P, which lies higher) and orthorhombic S₈.", "Our list of phases has no other structure of this formula, so none was compared.", "Without a U, the gap in r²SCAN+rVV10 of a compound with moments on an open d shell can be several times too narrow.", "r²SCAN+rVV10 can choose the wrong magnetic order, or give one to a crystal that really has none."], "caution": "Some of these results are doubtful; see the notes after them.", "structure": {"cell": {"a": 5.988, "b": 6.06, "c": 7.207, "alpha": 65.69, "beta": 65.79, "gamma": 60.43}, "sites": [["Nb", "1a", 0, 0, 0], ["P", "1a", 0.6274, 0.5848, 0.1709], ["P", "1a", 0.7315, 0.6981, 0.8272], ["S", "1a", 0.0767, 0.3885, 0.7439], ["S", "1a", 0.2592, 0.868, 0.252], ["S", "1a", 0.4226, 0.7434, 0.7506], ["S", "1a", 0.6164, 0.2216, 0.2549], ["S", "1a", 0.7933, 0.033, 0.7456], ["S", "1a", 0.9172, 0.5774, 0.2479]], "relaxed_in": "r²SCAN+rVV10", "before_relaxation": {"source": "a calculated one from the Alexandria database", "space_group": "R3", "cell": {"a": 6.28, "c": 22.071}, "sites": [["Nb", "3a", 0, 0, 0], ["P", "3a", 0, 0, 0.2838], ["P", "3a", 0, 0, 0.3829], ["S", "9b", 0.0098, 0.4088, 0.743], ["S", "9b", 0.01, 0.6004, 0.5903]]}}, "values": {"formation_energy_eV_per_atom": -0.527, "energy_above_hull_meV_per_atom": 39, "cohesive_energy_eV_per_atom": 4.12, "band_gap_eV": 0.49, "gap_is_direct": false, "least_direct_gap_eV": 0.54, "density_g_per_cm3": 2.88, "volume_Å3_per_atom": 22.23, "magnetic_order": "ferromagnetic", "kind_of_order_is_decided_in_this_method": false, "net_moment_μB_per_formula_unit": 1.0, "dimensions_of_bonding": 2, "is_polar": true, "nearest_neighbours_Å": {"P–S": 2.0, "Nb–S": 2.44}, "neighbours": {"Nb": "6 S at 2.44 to 2.60 Å [NbS₆ octahedron, angles 80 to 103°]", "P1 and P2": "3 S at 2.00 to 2.06 Å and 1 P at 2.18 Å", "S1, S2, S3, S4, S5 and S6": "1 P at 2.00 to 2.06 Å and 1 Nb at 2.44 to 2.60 Å (P–S–Nb 104 to 110°)"}, "lowest_mixture_of_other_formulas": [{"formula": "NbP2S8", "space_group": "P-4n2", "share_of_atoms": 0.623, "formation_energy_eV_per_atom": -0.526, "structure_is_from": "the Materials Project"}, {"formula": "PS", "space_group": "P2_1/c", "share_of_atoms": 0.218, "formation_energy_eV_per_atom": -0.182, "structure_is_by_analogy": true}, {"formula": "Nb25S48", "space_group": "Cm", "share_of_atoms": 0.159, "formation_energy_eV_per_atom": -1.252, "structure_is_from": "the Materials Project"}], "energy_above_that_mixture_meV_per_atom": 39}, "notes_on_the_results": {"notes": ["DFT reaches this structure both by itself and after a learned potential has taken the relaxation's first steps. No distortion of lower symmetry was looked for, except any that an order of spins or orbitals brings, so the crystal may be unstable against one.", "The crystal's relaxation began in space group R3 with 9 atoms in the primitive cell, and didn't keep that symmetry.", "Through its 6 S, Nb shares corners with 6 P. Through its 3 S, each P shares corners with 3 Nb.", "The strongest bonds, judged by their lengths, form layers, and the shortest contact between those is S–S at 3.65 Å.", "The PS in the mixture lies 24 meV per atom below a measured form, which is in space group C2/c (COD 2106562).", "The magnetic order is undecided, since the lowest states are too close to rank with confidence.", "The starting structure's symmetry leaves electrons in a partly filled degenerate level, so strains that split it were tried too, and led to this state.", "The band gap is indirect, from a point near k = (0.16, 0.24, 0.51) to a point near k = (0.58, 0.19, 0.18). Both edges of the gap belong to the majority spin. The least direct gap within one spin lies at a point near k = (0.62, 0.22, 0.18). Here k is in the reciprocal axes of the conventional cell."]}, "run_times": {"relaxation_and_ground_state": ["The learned potential PET-MAD, first guess at the structure, which DFT may not use (9 atoms): 15 s on 4 vCPUs (AMD EPYC).", "r²SCAN+rVV10 single point, 4 runs (9 atoms): from 9 s (49 k-points, spin-polarised) to 13 s (50 k-points, spin-polarised) on 4 vCPUs (AMD EPYC), summing to 44 s.", "r²SCAN+rVV10 single point, 24 runs (spin-polarised): from 6 s (9 atoms, 245 k-points, light settings) to 31 s (36 atoms, 64 k-points, light settings) on 16 vCPUs (AMD EPYC), summing to 4.6 min.", "r²SCAN+rVV10 relaxation, 8 runs (spin-polarised): from 7 s (9 atoms, 4×4×4 k-mesh, 2 steps) to 74 s (18 atoms, 48 k-points, 14 steps) on 16 vCPUs (AMD EPYC), summing to 4.0 min.", "r²SCAN+rVV10 single point with band energies, 3 runs (9 atoms, 210 k-points, spin-polarised): from 11 s (bands at 45 k-points) to 33 s (bands at 377 k-points) on 16 vCPUs (AMD EPYC), summing to 65 s.", "Together these used 2.7 vCPU-hours."]}}